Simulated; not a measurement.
{"material": "YAu on GaN(10-10)", "family": "contacts to nitride semiconductors", "design": {"semiconductor": "GaN", "face": "(10-10)", "contact": "YAu"}, "name": "YAu on GaN(10-10)", "semiconductor": "GaN", "semiconductor_face": "(10-10)", "contact": "YAu", "contact_structure": "relaxed from COD 1510318", "contact_space_group": "Pm-3m", "spin": "none, so any magnetic order is left out", "terminating_element": null, "segregated_element": null, "method": "Periodic cells of alternating semiconductor and contact, each with two interfaces and its own orientation of the contact, which takes the strain. The learned potential PET-MAD chose each cell's endings and arrangement. Our DFT code then relaxed all but the semiconductor's middle in r²SCAN (PAW, 480 eV). A barrier joins r²SCAN's Fermi level to the bulk's HSE06 band edges through the electrostatic potential in that middle, with spin–orbit coupling in the valence edge. It and the interface energy are means of the cell's two interfaces. The interface energy is against the bulk semiconductor and the strained contact, whose strain energy is the learned potential's, at the chemical potentials given, which are in the middle of any range that is left free, and against the pure element for any added atoms. That with no reservoir has each cell at the potentials that favour it least, of those that the two crystals allow. A relaxation has settled once its forces are under 0.12 eV/Å and the next step promises under 0.03 eV, or once they are under 0.35 eV/Å and two steps have gained under 0.03 eV.", "check_against_measurements": {"summary": "This method failed its comparison with measurements on such contacts. Against published electron barriers of 13 contacts on GaN and AlN, it was 1.16 eV off (root mean square), though studies of n-type and p-type layers differ by more than that among themselves. Within one study, the difference between two contacts was 1.00 eV off, which is worse than the 0.42 eV of predicting none. AlGaN₂, BN, most compounds and interface energies are unchecked. That comparison came before the search was made to favour stoichiometric faces, and a rerun of most of its cases was still worse than predicting none. The calculated gaps of GaN and AlN are 3.15 and 5.61 eV, against a measured 3.43 (Liu et al., MRS Proceedings) and 6.02 (Physical Review B 82, 075208, 2010). So these values are this method's, and aren't known to be a real contact's.", "properties": {}}, "notes": ["every interface is clean and at 0 K; the search lets the outer 3 to 4 Å of each crystal mix, which for a reactive metal can take up most or all of the contact, as that may be only 11 Å thick", "the search is short and can miss the lowest arrangement, and the barriers have no image lowering or band bending", "the k-mesh is shifted to leave out the zone's centre, so states at a band's very edge aren't sampled; a negative barrier means that the Fermi level lies in the band, and its size is rough", "VASP supplied the band edges' small steps from the k-mesh to the true extrema, and the spin–orbit shift", "in choosing the cells, any more or less N than a stoichiometric face has was priced at whichever end of the semiconductor's range of chemical potentials favours it least"], "caution": "Some of these results are doubtful; see the notes after them.", "electron_barrier_eV": 0.46, "hole_barrier_eV": 2.69, "hse06_band_gap_eV": 3.15, "interface_energy_J_per_m2": -0.23, "interface_energy_with_no_reservoir_J_per_m2": 0.99, "values_are": "means over the cells", "cells_without_a_result": 0, "barrier_standard_error_eV": 0.92, "barrier_standard_error_is": "from the difference between a cell's two interfaces", "chemical_potentials_against_the_elements_eV": {"Ga": -0.65, "N": -0.65, "Y": -0.94, "Au": -0.94}, "cells": [{"contact_face": "(100)", "contact_strains_percent": [2.5, -5.7], "area_angstrom2": 49.7, "formula": "Au12Ga42N45Y18", "electron_barrier_eV": 0.46, "hole_barrier_eV": 2.69, "interface_energy_J_per_m2": -0.23, "rough_electron_barriers_at_the_semiconductors_upper_and_lower_faces_from_the_field_in_its_middle_eV": [1.38, -0.46], "k_mesh": [6, 4, 1], "largest_force_eV_per_angstrom": 0.097, "relaxation_settled": true, "thickest_mixed_layer_angstrom": 2.7, "contact_atoms": 30, "contact_atoms_over_3.6_angstrom_from_the_semiconductors": 11, "structure_from_the_learned_potential": {"lattice_angstrom": [[0.0, 5.194, 0.0], [-9.565, 0.0, 0.0], [1.478, 0.204, 34.071]], "species": ["Au", "Au", "Au", "Au", "Ga", "Y", "Y", "Y", "N", "N", "N", "Y", "Y", "Y", "Ga", "N", "Ga", "N", "Ga", "N", "N", "N", "N", "Ga", "Ga", "Ga", "Ga", "N", "Ga", "N", "Ga", "N", "Ga", "N", "Ga", "N", "Ga", "N", "Ga", "N", "Ga", "N", "Ga", "N", "Ga", "N", "Ga", "N", "Ga", "N", "Ga", "N", "Ga", "N", "Ga", "N", "Ga", "N", "Ga", "N", "Ga", "N", "Ga", "N", "Ga", "N", "Ga", "N", "Ga", "N", "Ga", "N", "Ga", "N", "Ga", "N", "Ga", "Ga", "N", "N", "Ga", "N", "N", "Ga", "N", "Ga", "N", "Ga", "Ga", "N", "N", "Ga", "N", "Ga", "N", "Y", "N", "Y", "Y", "Y", "Ga", "Au", "Au", "Au", "Au", "Y", "Y", "Y", "Y", "Au", "Au", "Au", "Au", "Y", "Y", "Y", "Y"], "cartesian_positions_angstrom": [[-6.366, 1.282, -13.474], [-8.792, 3.684, -12.829], [-3.96, 3.683, -12.814], [-1.586, 1.88, -12.377], [-6.379, 3.315, -11.764], [-1.59, 4.513, -11.149], [-4.644, 0.929, -11.034], [-8.093, 0.915, -11.029], [-6.376, 5.274, -9.483], [-3.213, 0.248, -9.359], [-9.538, 0.242, -9.359], [-4.728, 3.614, -9.166], [-8.026, 3.604, -9.16], [-1.592, 1.817, -9.082], [-6.378, 0.116, -7.456], [-6.379, 3.219, -7.444], [-3.178, 5.146, -7.368], [-3.184, 3.166, -7.405], [-9.576, 5.144, -7.368], [-9.571, 3.164, -7.405], [-1.595, 0.666, -6.52], [-4.781, 0.619, -6.481], [-7.975, 0.619, -6.48], [-4.793, 2.567, -6.404], [-7.962, 2.566, -6.401], [-1.595, 2.651, -6.353], [-4.791, -0.007, -4.595], [-4.783, 3.232, -4.613], [-1.594, 0.024, -4.576], [-1.594, 3.266, -4.579], [-7.963, -0.007, -4.594], [-7.971, 3.232, -4.612], [-6.377, 2.599, -3.682], [-6.377, 0.642, -3.682], [-3.188, 2.599, -3.682], [-3.188, 0.642, -3.682], [0.0, 2.599, -3.682], [0.0, 0.642, -3.682], [-3.188, 0.002, -1.841], [-3.188, 3.239, -1.841], [0.0, 0.002, -1.841], [0.0, 3.239, -1.841], [-6.377, 0.002, -1.841], [-6.377, 3.239, -1.841], [-4.783, 2.599, -0.92], [-4.783, 0.642, -0.92], [-1.594, 2.599, -0.92], [-1.594, 0.642, -0.92], [-7.971, 2.599, -0.92], [-7.971, 0.642, -0.92], [-1.594, 0.002, 0.92], [-1.594, 3.239, 0.92], [-7.971, 0.002, 0.92], [-7.971, 3.239, 0.92], [-4.783, 0.002, 0.92], [-4.783, 3.239, 0.92], [-3.188, 2.599, 1.841], [-3.188, 0.642, 1.841], [0.0, 2.599, 1.841], [0.0, 0.642, 1.841], [-6.377, 2.599, 1.841], [-6.377, 0.642, 1.841], [0.0, 0.002, 3.682], [0.0, 3.239, 3.682], [-6.377, 0.002, 3.682], [-6.377, 3.239, 3.682], [-3.188, 0.002, 3.682], [-3.188, 3.239, 3.682], [-1.6, 2.598, 4.574], [-1.597, 0.644, 4.61], [-7.966, 2.599, 4.592], [-7.968, 0.641, 4.616], [-4.78, 2.602, 4.595], [-4.784, 0.644, 4.605], [-4.782, 5.194, 6.429], [-1.62, 3.249, 6.394], [-1.594, 5.202, 6.447], [-7.967, 5.195, 6.454], [-4.775, 3.241, 6.44], [-7.952, 3.237, 6.437], [-0.024, 2.613, 7.276], [-3.212, 0.66, 7.387], [-9.56, 0.665, 7.373], [-3.18, 2.621, 7.364], [-6.356, 0.636, 7.403], [-6.354, 2.598, 7.37], [-0.136, 3.316, 9.043], [-3.22, 5.217, 9.197], [-6.316, 5.148, 9.202], [-3.13, 3.28, 9.203], [-6.284, 3.211, 9.198], [-0.035, 5.228, 9.223], [-1.635, 0.707, 10.13], [-1.558, 2.672, 10.142], [-7.932, 0.375, 10.26], [-8.103, 2.682, 10.33], [-4.774, 0.366, 10.553], [-4.694, 2.755, 10.645], [-2.477, 0.284, 12.152], [-6.784, 0.18, 12.177], [-0.387, 3.318, 12.581], [-7.34, 2.805, 13.363], [-2.681, 2.854, 13.617], [-0.043, 0.872, 13.988], [-4.811, 1.024, 14.129], [-7.239, 0.863, 15.928], [-4.979, 3.56, 15.322], [-2.494, 0.814, 15.903], [-0.056, 3.488, 15.451], [-7.265, 3.442, 17.392], [-4.864, 1.441, 17.656], [-2.516, 3.395, 17.302], [-0.098, 1.3, 17.565], [-7.532, 1.261, 19.585], [-4.87, 4.013, 19.125], [-2.242, 1.277, 19.577], [-0.126, 3.893, 19.135]]}, "structure_relaxed_in_r2scan": {"lattice_angstrom": [[0.0, 5.194, 0.0], [-9.565, 0.0, 0.0], [1.385, 0.312, 34.088]], "species": ["Au", "Au", "Au", "Au", "Ga", "Y", "Y", "Y", "N", "N", "N", "Y", "Y", "Y", "Ga", "N", "Ga", "N", "Ga", "N", "N", "N", "N", "Ga", "Ga", "Ga", "Ga", "N", "Ga", "N", "Ga", "N", "Ga", "N", "Ga", "N", "Ga", "N", "Ga", "N", "Ga", "N", "Ga", "N", "Ga", "N", "Ga", "N", "Ga", "N", "Ga", "N", "Ga", "N", "Ga", "N", "Ga", "N", "Ga", "N", "Ga", "N", "Ga", "N", "Ga", "N", "Ga", "N", "Ga", "N", "Ga", "N", "Ga", "N", "Ga", "N", "Ga", "Ga", "N", "N", "Ga", "N", "N", "Ga", "N", "Ga", "N", "Ga", "Ga", "N", "N", "Ga", "N", "Ga", "N", "Y", "N", "Y", "Y", "Y", "Ga", "Au", "Au", "Au", "Au", "Y", "Y", "Y", "Y", "Au", "Au", "Au", "Au", "Y", "Y", "Y", "Y"], "cartesian_positions_angstrom": [[-6.396, 1.29, -13.464], [-8.773, 3.686, -12.758], [-3.993, 3.717, -12.769], [-1.609, 1.928, -12.36], [-6.377, 3.298, -11.776], [-1.602, 4.533, -11.154], [-4.638, 0.969, -11.045], [-8.128, 0.967, -11.052], [-6.379, 5.266, -9.449], [-3.217, 0.29, -9.336], [-9.537, 0.294, -9.335], [-4.727, 3.642, -9.22], [-8.028, 3.642, -9.218], [-1.598, 1.859, -9.112], [-6.377, 0.091, -7.446], [-6.377, 3.223, -7.405], [-3.172, 5.16, -7.387], [-3.184, 3.184, -7.378], [-9.583, 5.163, -7.388], [-9.57, 3.186, -7.379], [-1.595, 0.673, -6.484], [-4.779, 0.622, -6.464], [-7.975, 0.622, -6.464], [-4.792, 2.572, -6.418], [-7.962, 2.572, -6.418], [-1.594, 2.66, -6.363], [-4.79, -0.008, -4.609], [-4.782, 3.233, -4.596], [-1.594, 0.025, -4.595], [-1.594, 3.266, -4.566], [-7.964, -0.008, -4.61], [-7.972, 3.233, -4.596], [-6.377, 2.599, -3.682], [-6.377, 0.642, -3.682], [-3.188, 2.599, -3.682], [-3.188, 0.642, -3.682], [0.0, 2.599, -3.682], [0.0, 0.642, -3.682], [-3.188, 0.002, -1.841], [-3.188, 3.239, -1.841], [0.0, 0.002, -1.841], [0.0, 3.239, -1.841], [-6.377, 0.002, -1.841], [-6.377, 3.239, -1.841], [-4.783, 2.599, -0.92], [-4.783, 0.642, -0.92], [-1.594, 2.599, -0.92], [-1.594, 0.642, -0.92], [-7.971, 2.599, -0.92], [-7.971, 0.642, -0.92], [-1.594, 0.002, 0.92], [-1.594, 3.239, 0.92], [-7.971, 0.002, 0.92], [-7.971, 3.239, 0.92], [-4.783, 0.002, 0.92], [-4.783, 3.239, 0.92], [-3.188, 2.599, 1.841], [-3.188, 0.642, 1.841], [0.0, 2.599, 1.841], [0.0, 0.642, 1.841], [-6.377, 2.599, 1.841], [-6.377, 0.642, 1.841], [0.0, 0.002, 3.682], [0.0, 3.239, 3.682], [-6.377, 0.002, 3.682], [-6.377, 3.239, 3.682], [-3.188, 0.002, 3.682], [-3.188, 3.239, 3.682], [-1.599, 2.593, 4.582], [-1.591, 0.642, 4.582], [-7.96, 2.596, 4.608], [-7.962, 0.637, 4.607], [-4.78, 2.598, 4.612], [-4.784, 0.641, 4.594], [-4.773, 5.192, 6.447], [-1.594, 3.243, 6.382], [-1.566, 5.19, 6.432], [-7.923, 5.191, 6.477], [-4.756, 3.239, 6.436], [-7.92, 3.235, 6.432], [0.004, 2.598, 7.272], [-3.171, 0.651, 7.322], [-9.533, 0.651, 7.34], [-3.158, 2.605, 7.369], [-6.33, 0.635, 7.43], [-6.324, 2.597, 7.404], [-0.096, 3.289, 9.024], [-3.152, 5.201, 9.144], [-6.232, 5.177, 9.315], [-3.105, 3.252, 9.18], [-6.256, 3.225, 9.208], [-0.0, 5.204, 9.205], [-1.576, 0.674, 10.091], [-1.537, 2.632, 10.116], [-7.926, 0.366, 10.268], [-8.057, 2.679, 10.322], [-4.602, 0.432, 10.397], [-4.673, 2.747, 10.679], [-2.557, 0.237, 12.075], [-7.665, 0.1, 12.482], [-0.504, 3.18, 12.546], [-7.403, 2.73, 13.533], [-2.853, 2.77, 13.484], [-0.334, 1.007, 14.188], [-5.063, 0.952, 13.895], [-7.326, 0.865, 16.014], [-5.089, 3.509, 15.226], [-2.774, 0.851, 15.918], [-0.228, 3.605, 15.506], [-7.398, 3.436, 17.356], [-5.024, 1.59, 17.72], [-2.656, 3.421, 17.288], [-0.271, 1.345, 17.518], [-7.693, 1.371, 19.595], [-4.995, 4.152, 19.138], [-2.341, 1.386, 19.596], [-0.242, 3.972, 19.113]]}}], "notes_on_the_results": {"notes": ["in cell 1 one or more of the contact's atoms have at least four N neighbours, as in their nitride, which the mixed layer's thickness can miss; the barrier is that of this reacted interface", "at electron barriers under 0.29 eV the Fermi level is inside r²SCAN's own conduction band, whose electrons may hold the barrier up", "in its cell the two crystals have mixed, so the interface isn't abrupt: the barrier there is that of the mixed layer found, and not of the contact's own crystal and face, and the interface energy includes the heat of that reaction, as far as this thin cell and short search let it go", "the search could add or remove atoms at the chemical potentials given, as if from a reservoir, and the interface energy includes what that gained; had the two crystals been their only source, with pure elements left over, the same cells would give 0.99 J/m², or less if those elements reacted in turn"]}, "run_times": ["structure search with the learned potential PET-MAD (117 atoms): 627 s on 16 vCPUs (AMD EPYC).", "r²SCAN relaxation in our DFT code (117 atoms): 210 s on 16 vCPUs (AMD EPYC).", "r²SCAN single point in our DFT code (117 atoms): 583 s on 16 vCPUs (AMD EPYC)."]}